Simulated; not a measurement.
{"formula": "Sr3SiO", "space_group": "Pnma", "property": "vacancy", "of": {"defect": "O vacancy", "charge": 0}, "method": {"name": "r²SCAN+rVV10 supercell, relaxed in a fixed cell", "program": "dft", "known_error": "In 25 pure metals the vacancy's energy was 0.3 eV from the measured one on average and up to 1.1 eV off, and O's in twelve oxides 0.8 eV and up to 1.9; no alloy or metallic compound was checked, and of magnetic compounds only two oxides, whose O vacancies were 0.3 and 0.9 eV too high."}, "notes": ["It is in a supercell of 60 atoms that repeats every 10.0 Å.", "In the compound the chemical potential of O is at most its element's, and wherever it is lower, the vacancy costs less by as much.", "Only the neutral defect was calculated, though in a crystal with a gap a charged one may cost less."], "caution": "The crystal's structure or ground state is in some doubt; see the notes after the results.", "values": {"formation_energy_with_its_atom_put_in_its_element_eV": 7.13, "the_same_with_no_atom_moved_eV": 7.3, "element_as": "O₂ molecules", "change_of_net_moment_muB": 0.0}, "structure": {"cell": {"a": 7.099, "b": 10.044, "c": 7.103}, "sites": [["Sr", "4c", 0.0069, 0.25, 0.0559], ["Sr", "8d", 0.2235, 0.0289, 0.7233], ["Si", "4c", 0.4811, 0.25, -0.004], ["O", "4a", 0, 0, 0]], "relaxed_in": "r²SCAN+rVV10", "starting_structure": "a measured one from the Crystallography Open Database"}, "ground_state": {"method": "r²SCAN+rVV10", "program": "dft", "energy_above_hull_meV_per_atom": 0, "magnetic_order": "none"}, "notes_on_the_results": {"notes": ["Relaxing moves the nearest atoms: 6 Sr by 0.09 Å outwards on average.", "The crystal's gap in r²SCAN+rVV10 is 0.48 eV, and the vacancy leaves 2.0 electrons in it, about 0.2 eV above the valence band.", "A learned potential (PET-OMat) gave DFT its first guess, and found no other low minimum by pushing the atoms around this vacancy.", "The remaining notes are on the crystal's structure and ground state.", "In r²SCAN+rVV10, a gap as narrow as this crystal's is often half the real one, or less."]}, "run_times": {"this_property": ["The learned potential PET-OMat, relaxations of a supercell with a vacancy (59 atoms, 1 defect position): 21 s on 16 vCPUs (Intel Xeon).", "r²SCAN+rVV10 relaxation in a fixed cell, 2 runs (8 k-points, 3 steps): 98 s (59 atoms) and 1.7 min (60 atoms) on 16 vCPUs (AMD EPYC).", "r²SCAN+rVV10 single point, 5 runs: from 14 s (20 atoms, 108 k-points) to 2.7 min (59 atoms, 8 k-points, spin-polarised) on 16 vCPUs (AMD EPYC), summing to 5.8 min.", "r²SCAN+rVV10 single point (20 atoms, 24 k-points): 32 s on 4 vCPUs (AMD EPYC).", "Together these used 2.6 vCPU-hours.", "Its runs, timed or not, include those on the perfect crystal, but not any shared ones behind its element's energy."]}}